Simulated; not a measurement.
{"formula": "AgCuF3", "space_group": "C2/c", "property": "magnetic ground state among collinear orders", "method": {"name": "r²SCAN+U (U = 3 eV on Cu)", "program": "dft", "known_error": "It can choose the wrong order, or give one to a crystal that really has none, and on three antiferromagnets of divalent Cu in our tests, r²SCAN with a U made the strongest coupling 1.3 to 1.9 times the measured one. Its competing phases and elements may have used one too. Put on one zero, their energies agreed within 0.13 meV per atom in nine of ten, but about one magnetic run in fifty ended in another state."}, "notes": ["The moments are spins alone, and a site's is that within a sphere whose radius is about 0.4 of its atom's shortest bond.", "A label such as F2 counts that element's sites, in the structure's order.", "In our tests on five chlorides and bromides, the gap in r²SCAN with a U was up to 1.5 eV too narrow. We have tested no fluoride, whose gap may be several eV too narrow.", "Where Cu is beyond divalent, the gap and the moments can be false: r²SCAN with a U gave both to LaCuO₃, whose films are paramagnetic metals (Wang et al., arXiv:2504.07369, 2025).", "With a U, an order of the d orbitals can distort a crystal far more than it really does."], "caution": "Some of these results are doubtful; see the notes after them.", "structure": {"cell": {"a": 9.428, "b": 5.765, "c": 5.698, "beta": 126.81}, "sites": [["Ag", "4e", 0, 0.2437, 0.25], ["Cu", "4c", 0.25, 0.25, 0], ["F", "4e", 0, 0.6537, 0.25], ["F", "8f", 0.1992, 0.023, 0.1787]], "relaxed_in": "r²SCAN+U (U = 3 eV on Cu)", "starting_structure": "a calculated one from the Materials Project"}, "values": {"magnetic_order": "antiferromagnetic", "kind_of_order_is_decided_in_this_method": true, "net_moment_μB_per_formula_unit": 0.0, "site_moments_μB": {"Cu": [0.79, -0.79], "F2": [0.05, -0.05]}, "list_of_orders": [{"order": "the ground state's order (spins opposed in all of the Cu–Cu pairs at 3.79 Å, none at 4.05 Å and all at 5.53 Å)", "energy_meV_per_magnetic_atom": -14.4}, {"order": "spins opposed in all of the Cu–Cu pairs at 3.79 Å, half at 4.05 Å and half at 5.53 Å", "energy_meV_per_magnetic_atom": -11.6}, {"order": "spins opposed in all of the Cu–Cu pairs at 3.79 Å, all at 4.05 Å and none at 5.53 Å", "energy_meV_per_magnetic_atom": -8.7}, {"order": "spins opposed in half of the Cu–Cu pairs at 3.79 Å, half at 4.05 Å and none at 5.53 Å", "energy_meV_per_magnetic_atom": -5.5}, {"order": "parallel spins", "energy_meV_per_magnetic_atom": 0}]}, "ground_state": {"method": "r²SCAN+U", "program": "dft", "energy_above_hull_meV_per_atom": 1}, "notes_on_the_results": {"notes": ["By their coarse meshes of k-points, the list's energies can be several meV off.", "The crystal's relaxation began in space group R-3c with 10 atoms in the primitive cell, and didn't keep that symmetry.", "Spins are opposed in all of the Cu–Cu pairs at 3.77 Å and in none at 4.05 Å. The spins form alternating (100) layers, 3.8 Å apart. The pairs that F bridges at over 140° are Cu–F–Cu at 3.77 Å (147°), all opposed; and Cu–F–Cu at 4.05 Å (158°), all parallel.", "This is the lowest state found from nine collinear starts. The list's distances and energies, per Cu, are from rougher runs with fewer k-points, on the structure relaxed from parallel spins. With the two compared states relaxed and with the full k-points, this state lies 15.1 meV per Cu below parallel spins. The list leaves out further states, from −5.2 up.", "The electrons with a U may settle in several states, and this is the lowest that a search found in this cell. The orbitals with a U have less symmetry than the starting structure, and the atoms were free to follow. A run that starts from free atoms' orbitals, with high parallel spins, ends instead in a metal. That lies 54 meV per atom above the lowest state that a search of the orbitals finds, with both on a starting guess that a learned potential had relaxed and DFT hadn't."]}}